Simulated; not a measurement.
{"property": "core-level binding energies and their shifts (XPS)", "surface": "bare RuAl(110)", "species": "BH3 (borane), adsorbed whole. Its B is bonded to 1 Al and 2 Ru of the surface; 2 of its H are each bonded to 1 Ru of the surface.", "structure_from": "r²SCAN+rVV10 in our DFT code relaxed it, after a search with a learned potential. It's the lowest structure found in which the adsorbate stays whole, and its reactions, which may lead lower, weren't searched for. In that functional it lies at -2.91 eV from the clean slab and the free adsorbate.", "series": ["Core levels after adsorption of compounds of B on bare RuAl(110), changing the ligands", "Core levels after adsorption of the compounds MH3 on bare RuAl(110), changing the central atom M", "Core levels after adsorption of BH3 on bare silicides and aluminides, changing the compound"], "slab": "The slab was cut from the bulk crystal, with 4 atomic layers. The lowest 2 are held at the bulk's places. Here its cell has 32 Ru, 32 Al, B and 3 H in all, on 1.00 nm², which makes 1.00 of the added species per nm².", "definition": "A binding energy is the energy that takes one electron out of that atom's core shell, with the other electrons relaxed and the nuclei held, as in the main line of an X-ray photoelectron spectrum (XPS). It counts from the Fermi level. For a shift from a gas, the clean face's work function is added. A shift is this line less the other, so that a positive one is a higher binding energy. Its initial-state part is the change in the depth of the shell's Kohn–Sham level without a hole, and its final-state part is the rest, which is negative where the hole is better screened. Satellites, multiplets and vibrations are left out.", "method": "Plane-wave PAW DFT in VASP 6.6.1, in r²SCAN, RPBE and PBEsol, all on that one structure, with a cutoff of 450 eV, real-space projectors, Gaussian smearing of 0.15 eV, a Γ-centred 3×3 mesh, and the Coulomb kernel cut off across the vacuum. The PAW files are Ru, Al_GW, B and H. Each energy is the difference of two self-consistent total energies, with and without the hole (ΔSCF). The hole is spherical and has no spin, and the rest of the core is frozen. The runs have no spin. The electron goes to the Fermi level. Our own classical correction, for a charge and its mirror image with the calculated dipole, takes out the repulsion of the hole's periodic images. Charges are Bader's, from critic2, and count the hole's own. They're only a rough guide to a shift, since a hole makes its atom's basin swell, and the border between two atoms of one element moves easily. So a species' gain of Bader electrons overstates what the hole draws from the slab, most of all where its atom is bonded to the surface. A bond here is a distance within about 0.4 Å of the sum of two covalent radii.", "scale": "The calculation gives only differences, so each functional is made to match one measured line of each element, which no shift depends on: B 1s at 199.98 eV in BCl3 gas (as given by Beach, 1985); Ru 3d5/2 at 280 eV from the Fermi level in ruthenium (as given by the X-Ray Data Booklet); Al 2p3/2 at 72.7 eV from the Fermi level in aluminium (as given by Preobrajenski et al., 2021).", "known_errors": "Our lab check was on faces of metals, clean and with atoms or small molecules. r²SCAN missed 19 measured shifts of the substrate's own top atoms by 0.07 eV on average, or 20% of their mean size (RPBE by 0.06 eV and PBEsol by 0.06 eV), and by 0.1 at most, and had the right sign in 15 of the 15 of 0.2 eV or more. It missed 34 binding energies by 0.20 eV on average, or 0.05% (RPBE by 0.26 eV and PBEsol by 0.27 eV), and by 0.7 at most. In a change of those from one species or surface to another it missed by 0.29 eV, or 23% of the changes' mean size. That met our own marks. It had no case like this one, with such a species on this sort of substrate, so these values' errors may be larger. The scale of Ru and Al is set in a metallic crystal, and carries over to other materials less well. On such scales r²SCAN's binding energies of gases were off from measurements by -0.1 to +0.1 eV for Sn, -1.2 to -0.3 eV for Ti, -1.1 to -0.3 eV for Cr, +0.3 to +0.4 eV for Fe and +0.2 to +0.9 eV for Co (at most 0.3%), and no other element was tested. A distance between such a line and another element's has that error too, and shifts between like compounds should be surer. On the molecules by which we chose the PAW files, r²SCAN's shifts differed on average from those of all-electron PySCF, whose whole core relaxes, by 0.10 eV for B (3%; 5 molecules; 0.12 eV in the final-state part alone), 0.34 eV for Ru (5%; 3 molecules; 0.07 eV in the final-state part alone) and 0.15 eV for Al (6%; 6 molecules; 0.09 eV in the final-state part alone). In tests on Al, Cu or Ru, a line moved by 0.02 eV on average and 0.07 at most with the holes twice as far apart, at the same coverage (6 holes, in PBEsol); by 0.01 eV on average and 0.02 at most with a finer k-mesh (6 holes, in PBEsol); by 0.04 eV on average and 0.14 at most with a cutoff of 600 eV and exact projectors (6 holes, in r²SCAN). At the top of a tall species the holes' distance moved one by 0.11 eV. No thicker slab of a metal was tested. No shift of a surface species from a free molecule was checked against measurements, and such a one also has the error of the face's vacuum level. The lines are for this coverage, and include the field of the species in the other cells. In three PBEsol tests outside metals, a quarter of the coverage moved a line by 0.14 to 0.37 eV, or 14 to 27% of the species' change to the vacuum level. A line also depends on its structure: bonds 0.02 Å shorter moved one molecule's Hf 4f by 0.22 eV.", "doubts_on_the_structure": ["It counts as whole, but has 2 B–H bonds stretched by over 18%, and so has gone part of the way to a reaction."], "substrate": {"about": "Its own lines are of a hole in a supercell of 128 atoms of the bulk crystal, at the slab's calculated lattice. The scales' crystals have lattices of their own, so even a pure metal's line can differ a little from the one that sets its scale.", "binding_energy_eV": {"Ru 3d5/2": {"r²SCAN": 278.67, "RPBE": 278.71, "PBEsol": 278.68}, "Al 2p3/2": {"r²SCAN": 71.62, "RPBE": 71.71, "PBEsol": 71.67}}, "clean_face's_work_function_eV": {"r²SCAN": 4.75, "RPBE": 4.58, "PBEsol": 4.8}, "work_function_with_the_species_in_r²SCAN_eV": 4.8}, "lines": [{"line": "B 1s", "atom": "B1", "which_is": "B in BH3, bonded to 3 H, and to 2 Ru and Al of the surface", "atoms_like_it_with_itself": 1, "bond_lengths_ang": {"H": [1.2, 1.42, 1.42], "surface Ru": [2.15, 2.16], "surface Al": [2.42]}, "height_over_the_clean_face's_outermost_heavy_atom_ang": 1.6, "binding_energy_eV": {"r²SCAN": 188.84, "RPBE": 189.19, "PBEsol": 189.11}, "shifts": [{"from": "free BH3's B bonded to 3 H", "eV": {"r²SCAN": -4.25, "RPBE": -4.45, "PBEsol": -4.28}, "initial-state_part_in_r²SCAN_eV": 0.74, "final-state_part_in_r²SCAN_eV": -4.99}], "in_r²SCAN": {"bader_charge_without_and_with_the_hole_e": [0.84, -0.56], "species'_gain_of_bader_electrons_with_the_hole": 1.11, "correction_for_the_hole's_images_already_included_eV": 0.0}}, {"line": "Ru 3d5/2", "atom": "Ru2", "which_is": "surface Ru bonded to H, 6 Al and 4 Ru, and to B of the species", "atoms_like_it_with_itself": 2, "bond_lengths_ang": {"H": [1.7], "Al": [2.57, 2.58, 2.6, 2.6, 2.62, 2.68], "Ru": [2.92, 2.99, 3.02, 3.05], "species B": [2.15]}, "height_over_the_clean_face's_outermost_heavy_atom_ang": 0.1, "binding_energy_eV": {"r²SCAN": 279.05, "RPBE": 279.06, "PBEsol": 279.02}, "shifts": [{"from": "the substrate's own line", "eV": {"r²SCAN": 0.39, "RPBE": 0.36, "PBEsol": 0.33}, "initial-state_part_in_r²SCAN_eV": 0.38, "final-state_part_in_r²SCAN_eV": 0.01}], "in_r²SCAN": {"bader_charge_without_and_with_the_hole_e": [-1.54, -1.47], "correction_for_the_hole's_images_already_included_eV": 0.0}}, {"line": "Al 2p3/2", "atom": "Al3", "which_is": "surface Al bonded to 6 Ru and 4 Al, and to B of the species", "atoms_like_it_with_itself": 1, "bond_lengths_ang": {"Ru": [2.55, 2.55, 2.56, 2.56, 2.6, 2.6], "Al": [2.92, 2.97, 2.98, 2.98], "species B": [2.42]}, "height_over_the_clean_face's_outermost_heavy_atom_ang": 0.0, "binding_energy_eV": {"r²SCAN": 71.9, "RPBE": 71.99, "PBEsol": 71.98}, "shifts": [{"from": "the substrate's own line", "eV": {"r²SCAN": 0.28, "RPBE": 0.28, "PBEsol": 0.31}, "initial-state_part_in_r²SCAN_eV": 0.45, "final-state_part_in_r²SCAN_eV": -0.17}], "in_r²SCAN": {"bader_charge_without_and_with_the_hole_e": [1.84, 0.4], "correction_for_the_hole's_images_already_included_eV": 0.0}}], "agreement_of_the_functionals": {"shifts_whose_sign_they_agree_on": 3, "shifts_whose_sign_they_disagree_on": 0, "their_mean_span": "0.09 eV, or 6% of the shifts' mean size"}, "clean_face's_top_atoms'_binding_energies_in_r²SCAN_eV": ["Ru bonded to 6 Al and 4 Ru, 0.0 Å deep: 278.53", "Al bonded to 6 Ru and 4 Al, 0.0 Å deep: 71.71", "Al bonded to 8 Ru and 6 Al, 2.1 Å deep: 71.68", "Ru bonded to 8 Al and 6 Ru, 2.1 Å deep: 278.81"], "structure": {"about": "In Å, with z along the outward normal. The atoms with lines are numbered, and the rest of the species and the slab's nearest atoms follow.", "cell_ang": [[11.907, 0.0, 0.0], [-5.954, 8.42, 0.0], [0.0, 0.0, 19.0]], "atoms": ["B1 0.00 0.00 0.00", "Ru2 1.46 0.39 -1.53", "Al3 0.00 -1.76 -1.66", "H 1.23 0.68 0.13", "H -1.24 0.68 0.13", "H 0.00 -0.61 1.04", "Ru -1.46 0.39 -1.53", "Ru -1.49 -1.69 -3.72", "Ru 1.49 -1.69 -3.72", "Ru 1.50 -3.84 -1.65", "Ru -1.51 -3.83 -1.65", "Al 2.97 -1.69 -1.63", "Al 2.94 2.50 -1.61", "Al 0.00 2.54 -1.67", "Al 0.00 0.40 -3.71", "Al 2.98 0.40 -3.74", "Al 0.00 -3.81 -3.74", "Al -2.98 -1.69 -1.63", "Ru 4.45 0.42 -1.64", "Al -2.94 2.49 -1.61", "Ru 1.49 2.51 -3.73"]}, "run_times": ["the ground state of a slab in VASP, in PBEsol and then RPBE and then r²SCAN (68 atoms): 573 s on 16 vCPUs (AMD EPYC).", "a core hole of a slab in VASP, in PBEsol and then RPBE and then r²SCAN, 3 runs (68 atoms): 588 to 1,098 s each on 16 vCPUs (AMD EPYC)."]}